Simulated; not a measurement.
{"property": "XPS core-level shifts at a defect", "host": "rhombohedral LaAlO₃", "formula": "LaAlO3", "space_group": "R-3c", "defect": "N on a site of O", "symbol": "N_O(-1)", "charge": -1, "series": ["Core-level shifts of the host's atoms around a guest on a site of O in rhombohedral LaAlO₃"], "method": "Every value is calculated by DFT, and not measured, in the plane-wave PAW program VASP 6.6.1. The cell has 160 sites, on a lattice from r²SCAN in our DFT code, with one mean-value k-point, a cutoff of 410 eV and the PAW files Al_GW, La, N and O. The start is the lowest state of this charge in an earlier search of many sites, shapes and spins, in r²SCAN and HSE06. Its relaxation is in the meta-GGA r²SCAN, as a closed shell. That state's bonds, charges and core levels are used to choose at most three atoms, within 5.5 Å of the defect. On that structure, r²SCAN, the screened hybrid HSE06 and the GGA PBEsol give each one's binding energy as the difference of two total energies (ΔSCF), without and with a whole core hole. Its electron leaves the cell, the valence electrons relax, and the atoms and the other core electrons are held. The hole has no spin, and there is no spin–orbit coupling. Such an energy holds a constant of the PAW file, so only its shift is given, from a reference in the same supercell. Our own code aligns each cell with the perfect one by its far atoms' core levels, and takes out the potential of a charged defect's images, as Kumagai and Oba's point charges (Phys. Rev. B 89, 195205) in the crystal's calculated static permittivity. Bader charges are from critic2, with the smooth valence density summed in the whole density's basins, so they can differ from all-electron ones. The warm-ups start from neutral atoms' density, which in a charged cell draws a harmless warning from VASP's mixer (BRMIX).", "definitions": "A positive shift is to a higher binding energy. It's that between two peaks of one sample, with one Fermi level, in the limit of few defects. A defect that moves the Fermi level also moves all the peaks together, which isn't counted. A charged defect's own potential is counted, with no screening by free carriers or by a nearby defect of the other sign. The initial-state part is from the Kohn–Sham core level in the ground state, and the screening part is the rest, which is negative where the electrons screen the hole better than at the reference. The final state is the one that an SCF with a closed shell reached, and there are no satellites, widths or intensities. Few atoms lie beside a dilute defect, so a shift doesn't show that its peak could be seen. A small v is a vacancy.", "lab_check": "This method missed its lab check, whose mark was a mean miss of 25%. On 36 shifts of a host's atom with one or two known bonds changed, r²SCAN's mean miss was 0.63 eV, or 56% of the measured shifts' mean size (59% in HSE06 and 52% in PBEsol). Of the 34 that were measured at 0.3 eV or more, it gave 33 the right sign and 1 almost no shift, but it gave the smaller shift of Si–H in silicon the wrong sign. All are lines of O, C, Si, Ge or As, so no metal's line was checked, and none was measured at a lone defect in a bulk crystal. They are of the same bond at a surface, at an interface or in a film, where its strain, screening and charge differ. Our shift was too large in 13 of the 14 where our defect was charged (mostly O–H), and too small in 15 of the 22 where it was neutral. On 6 shifts between two forms of a guest, mostly in heavily doped or implanted samples, r²SCAN's mean miss was 2.55 eV (89%), with every sign right. Most of that miss is from two shifts in SiO₂ between forms of opposite charge, which it made about 2.5 times too large.", "known_error": "In our tests in r²SCAN, a cell about twice as large moved 35 shifts at 16 charged defects by a mean 0.02 eV (1.5% of their mean size) and at most 0.08, and 12 shifts at 6 neutral ones by a mean 0.04 eV (6%) and at most 0.15, at a deep defect in silicon. A cutoff of 600 eV with harder PAW files for the light elements moved 20 shifts by a mean 0.01 eV (0.7%). Like atoms' core levels in the perfect cells differ by up to 0.04 eV, and mostly by under 0.01, so a shift of under 0.1 eV means little. Searching 61 defects again, with three times the random moves, found a lower state at 7 of their 183 stable charges (4%).", "notes": ["N's own line isn't given, as this defect is the reference for N's other forms in this crystal.", "In our tests on a few gas molecules, the frozen core of this PAW file for Al put two Al 2p shifts a mean 0.15 eV (12%) off all-electron ΔSCF's in PySCF."], "lines": [{"line": "Al 2p", "atom": "Al2", "which": "the Al whose bonds the defect changes most, or one of several such, which is on or near a site of its own, 1.9 Å from the nearest part of the defect", "neighbours_in_r²SCAN": "1 N at 1.90 Å and 5 O at 1.92 to 1.93 Å", "Bader_charge_in_r²SCAN_e": 2.5, "against": "the line of Al in the perfect crystal", "shift_eV": {"r²SCAN": -0.56, "HSE06": -0.57, "PBEsol": -0.52}, "agreement_between_methods": "The three methods agree on the sign. They span 0.05 eV, or 9% of their mean size.", "parts_in_r²SCAN_eV": {"initial_state": -0.45, "screening": -0.11}, "alignment_and_images_included_in_r²SCAN_eV": -0.11, "reference_sites_in_r²SCAN": [{"neighbours": "6 O at 1.90 Å", "Bader_charge_e": 2.52}]}, {"line": "O 1s", "atom": "O17", "which": "of the O at and around the defect, the one with the largest initial-state shift, which is on or near a site of its own, 3.8 Å from the nearest part of the defect", "neighbours_in_r²SCAN": "2 Al at 1.89 to 1.92 Å and 4 La at 2.52 to 2.84 Å", "Bader_charge_in_r²SCAN_e": -1.55, "against": "the line of O in the perfect crystal", "shift_eV": {"r²SCAN": -0.18, "HSE06": -0.19, "PBEsol": -0.17}, "agreement_between_methods": "The three methods agree on the sign. They span 0.02 eV, or 11% of their mean size.", "parts_in_r²SCAN_eV": {"initial_state": -0.19, "screening": 0.01}, "alignment_and_images_included_in_r²SCAN_eV": -0.11, "reference_sites_in_r²SCAN": [{"neighbours": "2 Al at 1.90 Å and 4 La at 2.52 to 2.85 Å", "Bader_charge_e": -1.55}]}], "structure_in_r²SCAN": {"shape": "One N lies on a 6-fold site of O, with 2 Al at 1.90 Å and 4 La at 2.46 to 2.76 Å.", "largest_force_eV_per_Å": 0.03, "triplet_above_the_closed_shell_at_this_structure_and_k_point_eV": 3.88, "nearest_and_most_shifted_atoms": {"columns": "atom, x, y and z (Å from the defect's middle), Bader charge (e), and initial-state shift (eV; Al 2p, La 3d and O 1s) from its own site in the perfect crystal, or for one of the defect's own atoms from its reference", "rows": ["N1 0.000 0.000 0.000 -2.02 –", "Al2 1.416 0.650 -1.086 +2.50 -0.45", "Al3 -1.263 -0.898 1.099 +2.50 -0.45", "La4 -1.229 2.134 0.007 +2.09 -0.47", "La5 -1.223 -0.886 -2.120 +2.11 -0.33", "La6 1.386 0.621 2.133 +2.11 -0.32", "O7 1.307 -0.884 -2.243 -1.56 -0.19", "O8 0.128 -1.564 2.250 -1.56 -0.18", "O9 0.196 1.603 -2.231 -1.55 -0.17", "O10 -1.473 0.640 2.238 -1.55 -0.17", "O11 2.744 -0.264 -0.030 -1.56 -0.18", "O12 -1.142 -2.509 0.049 -1.56 -0.18", "La13 1.385 -2.389 0.006 +2.12 -0.22", "O14 -2.750 -0.295 0.032 -1.55 -0.16", "O15 1.631 2.234 -0.013 -1.55 -0.17", "O16 -2.510 1.279 -2.162 -1.56 -0.09", "O17 2.860 1.294 -2.182 -1.55 -0.19"]}, "primitive_cell_Å": ["-2.6844 1.5498 4.3704", "-2.6844 -1.5498 -4.3704", "0.0000 -3.0997 4.3704"], "supercell_matrix": [[-1, 1, -1], [-1, 1, 3], [3, 1, -1]], "nearest_image_Å": 13.1}, "run_times": ["r²SCAN relaxation in VASP, with core levels and a triplet's single point (160 atoms): 1,467 s on 16 vCPUs (AMD EPYC).", "r²SCAN relaxation of the perfect cell in VASP, with core levels (160 atoms): 335 s on 16 vCPUs (Intel Xeon).", "r²SCAN single point in VASP, and its Bader charges in critic2, 2 runs (160 atoms): 338 to 606 s each on 16 vCPUs (AMD EPYC, Intel Xeon).", "r²SCAN single points without a core hole and with each, in VASP, from a semilocal warm-up, 3 runs (160 atoms): 584 to 1,563 s each on 16 vCPUs (AMD EPYC, Intel Xeon).", "HSE06 single point without a core hole, in VASP, from a semilocal warm-up, 2 runs (160 atoms): 1,939 to 1,975 s each on 16 vCPUs (AMD EPYC).", "HSE06 single point with a core hole, in VASP, from a semilocal warm-up, 4 runs (160 atoms): 1,308 to 2,111 s each on 16 vCPUs (AMD EPYC, Intel Xeon).", "PBEsol single points without a core hole and with each, in VASP, from a semilocal warm-up, 3 runs (160 atoms): 439 to 703 s each on 16 vCPUs (AMD EPYC).", "PBEsol single point without a core hole, in VASP, from a semilocal warm-up (160 atoms): 353 s on 16 vCPUs (AMD EPYC)."]}